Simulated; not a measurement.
{"formula": "Y6CuTe2", "space_group": "P-62m", "property": "magnetic ground state among collinear orders", "method": {"name": "r²SCAN+rVV10", "program": "dft", "known_error": "On metals with no moment on V to Ni or in an f shell in our tests, it told rightly whether a magnet has a net moment or is an antiferromagnet in 4 of 7, gave moments to 7 of 18 that have no magnetic order, and made weak magnets' moments several times too large. Its competing phases and elements may have used any of our builds. Put on one zero, their energies agreed within 0.13 meV per atom in nine of ten, but about one magnetic run in fifty ended in another state."}, "notes": ["The moments are spins alone, and a site's is that within a sphere whose radius is about 0.4 of its atom's shortest bond.", "A label such as Y1 counts that element's sites, in the structure's order.", "The values with spin–orbit coupling rest on a further run, with no atom moved and the spins started along c. All the others leave it out.", "The polarisation is averaged over about 0.1 eV."], "caution": "Some of these results are doubtful; see the notes after them.", "structure": {"cell": {"a": 8.37, "c": 3.978}, "sites": [["Y", "3f", 0.4039, 0, 0], ["Y", "3g", 0.7574, 0, 0.5], ["Cu", "1a", 0, 0, 0], ["Te", "2d", "1/3", "2/3", 0.5]], "relaxed_in": "r²SCAN+rVV10", "starting_structure": "a calculated one from the Alexandria database"}, "values": {"magnetic_order": "ferrimagnetic", "kind_of_order_is_decided_in_this_method": false, "net_moment_μB_per_formula_unit": 0.86, "magnetisation_T": 0.042, "site_moments_μB": {"Y1": [0.16, -0.14], "Y2": 0.05}, "spin_polarisation_at_fermi_level_percent": 4, "with_spin_orbit": {"net_spin_moment_μB_per_formula_unit": 0.5}, "without_it_on_the_same_k_points": {"net_spin_moment_μB_per_formula_unit": 0.5}, "list_of_orders": [{"order": "another order (0.2 μB on only 1/6 of the Y)", "energy_meV_per_magnetic_atom": -1.9}, {"order": "parallel spins (0.1 μB on Y)", "energy_meV_per_magnetic_atom": -1.4}, {"order": "parallel spins", "energy_meV_per_magnetic_atom": 0}, {"order": "parallel spins (0.2 μB on only 1/6 of the Y)", "energy_meV_per_magnetic_atom": 0.8}]}, "ground_state": {"method": "r²SCAN+rVV10", "program": "dft", "energy_above_hull_meV_per_atom": 21}, "notes_on_the_results": {"notes": ["By their coarse meshes of k-points, the list's energies can be several meV off.", "Another structure of this formula, one built by analogy with a form of Lu₆CuTe₂, in space group Pnma, lies 16 meV per atom below the crystal.", "The magnetic order is undecided, since the lowest states are too close to rank with confidence. One of them has opposed spins and no net moment, and the values are for another. Spins are parallel out to 3.98 Å, and opposed in 2/3 of the Y1–Y1 pairs at 4.41 Å and in 2/3 at 5.86 Å. DFT often gives a metal weak moments that the real one lacks, so this one's may not be real.", "No state is clearly lower than this one, of those found from 13 collinear starts. The list's distances and energies, per magnetic atom, are from rougher runs with fewer k-points, on the structure relaxed from parallel spins. With the two compared states relaxed and with the full k-points, the lowest of them lies 0.2 meV per magnetic atom below this state, which is too little to count. The list leaves out further states, from +6.2 up. The atoms that count as magnetic here are half of the Y.", "In its magnetic order, a distortion strains the crystal by up to 0.4% and shifts atoms by up to 0.03 Å, which is averaged out in the structure that is given. Before that averaging, 2/3 of Y1 has 4 Te at 3.24 Å and 1/3 has 4 Te at 3.21 Å.", "Its states at the Fermi level have no value with spin–orbit coupling, since the ground state and the further runs with it and without it don't all have the same net moment, which may or may not be the coupling's doing."]}}